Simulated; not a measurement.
{"formula": "USI3", "space_group": "Imma", "property": "magnetic ordering temperature, exchange couplings and magnons", "method": {"name": "r²SCAN+rVV10 fit to collinear orders' energies, with a classical Monte Carlo", "program": "The DFT code and UppASD 6.0.2", "known_error": "Our tests had too few crystals with such spins to give its error."}, "notes": ["These values belong to the calculated collinear order, which may well not be the real one, and another order would have others.", "The couplings are from the energies of collinear orders, with the relaxed crystal held. 14 runs were made, in cells of up to 20 atoms. The k-meshes have 24 to 48 points.", "The Curie–Weiss temperature is much rougher than an ordering temperature, and can have the wrong sign where couplings compete.", "With the same couplings, quantum spins S would have mean-field and Curie–Weiss temperatures (S + 1)/S times as large as these classical ones.", "The remaining notes are on the crystal's structure and ground state.", "A partly filled 5f shell has several states in r²SCAN, and a calculation can end in one that is up to 0.1 eV per atom above the lowest, with another gap and another ranking of the magnetic orders.", "The ground state's moments on uranium are the spins alone, without the orbital moments that spin–orbit coupling brings. The real moments on uranium, and their order, may be quite different, or they may vanish.", "r²SCAN puts the filled 5f levels of uranium too high and the empty ones too low, so the real gap may be much wider than r²SCAN's, as it was by 1.5 to 2 eV in our tests of three dioxides.", "r²SCAN+rVV10 can choose the wrong magnetic order, or give one to a crystal that really has none."], "caution": "Some of these results are doubtful; see the notes after them.", "values": {"curie_temperature_K": null}, "structure": {"cell": {"a": 8.317, "b": 11.726, "c": 8.31}, "sites": [["U", "4c", 0.25, 0.25, 0.25], ["S", "4e", 0, 0.25, 0.0705], ["I", "4e", 0, 0.25, 0.52], ["I", "8g", 0.25, 0.0049, 0.25]], "relaxed_in": "r²SCAN+rVV10", "starting_structure": "a calculated one from the Alexandria database"}, "ground_state": {"method": "r²SCAN+rVV10", "program": "dft", "energy_above_hull_meV_per_atom": 92, "magnetic_order": "ferromagnetic", "kind_of_order_is_decided_in_this_method": false}, "notes_on_the_results": {"notes": ["Those differ slightly, which adds to the error of any difference between the runs, and can by itself fail a check.", "The fit is too poor for any of the figures below to be given as a value. Such a misfit comes from couplings of more than two spins, from orbitals that are filled differently in different orders, or from longer couplings than could be fitted.", "They are fitted to E = −Σ J e·e over pairs of unit vectors, so a positive J favours parallel spins. There are 6 couplings, out to 8.3 Å, which take in those of longer bonds. Of the couplings, 5 are too small to tell from none, and taken as none. The fit misses the energies by 12 meV per spin, where those energies span 65 meV per spin. The spins are U 1.0 μB, by the orders' net moments. Spin–orbit coupling is left out, and the functional describes the f moments of U badly, so what follows may be far from the truth.", "The chief couplings in meV, each with the first atom's number of such neighbours: U–U −17.9 (2 at 8.32 Å).", "All of one atom's couplings add up to: U −35.7 meV.", "Cooled in UppASD, the model ends in a spiral or canted state, 36 meV per spin below this order. In that state the U–U pairs at 8.32 Å that are parallel in this order have a mean cosine of −1.00.", "In a classical Monte Carlo (UppASD) it is disordered even at a twenty-fifth of the 138 K of mean field, so no ordering temperature or magnons are given. Its couplings of over a twentieth of the strongest join the spins only into chains. The Curie–Weiss temperature is −138 K for these classical spins.", "The remaining notes are on the crystal's structure and ground state.", "The magnetic order is undecided, since the states that were compared may fill their orbitals differently."]}, "run_times": {"this_property": ["r²SCAN+rVV10 single point, 11 runs (spin-polarised): from 10 s (10 atoms, 48 k-points) to 77 s (20 atoms, 30 k-points) on 16 vCPUs, summing to 6.5 min.", "r²SCAN+rVV10 single point, 2 runs (20 atoms, 24 k-points, spin-polarised): 2.3 to 3.1 min each on 16 vCPUs (Intel Xeon).", "r²SCAN+rVV10 single point (10 atoms, 48 k-points, spin-polarised): 5.7 min on 4 vCPUs (Intel Xeon).", "UppASD, classical Heisenberg Monte Carlo temperature scan with the model's ground state (2 spins and 2 couplings per cell, supercells of some thousands of spins): 18 s on 16 vCPUs (AMD EPYC).", "Together these used 3.6 vCPU-hours."]}}